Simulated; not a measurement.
{"formula": "Sr2SnSe3F2", "space_group": "Pnma", "property": "core-level shift in X-ray photoemission", "of": {"line": "F 1s", "reference": "LiF, in space group 225"}, "method": {"name": "r²SCAN without spin–orbit coupling, with a core electron taken out of one atom in a supercell of 128 atoms, and the valence electrons relaxed (ΔSCF). Our own script subtracts the reference crystal's result", "program": "VASP 6.6.1, with our DFT code and pydefect 0.10.1 for a charged supercell's images", "known_error": "We have set no line of F against a measurement. Counted from the valence band's top, O's line in four ionic oxides came out 1.1 to 1.4 eV too high in our tests, and any such error in the reference's line makes this shift too low, unless this crystal shares it."}, "notes": ["The hole leaves the supercell charged. The screening part includes a correction of +0.27 eV for its periodic images, with the electrons' permittivity of 4.5 to 5.2 that our DFT code gives in r²SCAN.", "Counted from the valence band's top, as the known error's measurements of such crystals are too, a shift tells as much of that top as of the atom's charge. Counted from the Fermi level, as most spectra are, the line would lie higher by up to that top's real distance from the conduction band. The top is r²SCAN's, whose error differs between kinds of state, so a small shift between two crystals with unlike tops may be the functional's.", "The reference is counted from its valence band's top, so the shift is higher than it would be from its Fermi level, by up to its gap. The reference's hole is corrected for its periodic images, and that is subtracted with it.", "A positive shift is a higher binding energy than the reference's. The initial-state part is from the level's depth in the ground state, and the screening part is positive where the hole is screened less well than in the reference. Satellites, vibrations and surfaces are left out.", "The level's depth is from the crystal's own cell, and the screening part from two runs of the supercell with the same settings, with the hole and without. There the hole's atom is a species of its own, and the others may have softer PAW files.", "The reference was calculated at its measured structure.", "The remaining notes are on the crystal's structure and ground state.", "The gap in r²SCAN is typically 20 to 30% too narrow, by our tests.", "With spin–orbit coupling a gap in r²SCAN is usually too narrow, so it needn't be nearer the real one than the gap without."], "caution": "The crystal's structure or ground state is in some doubt; see the notes after the results.", "structure": {"cell": {"a": 6.154, "b": 19.469, "c": 6.141}, "sites": [["Sr", "8d", 0.2458, 0.0688, 0.0042], ["Sn", "4c", 0.3517, 0.25, 0.4205], ["Se", "4c", 0.263, 0.25, 0.009], ["Se", "8d", 0.2418, 0.1301, 0.5122], ["F", "8d", 0.0013, 0.0007, 0.7465]], "relaxed_in": "r²SCAN", "starting_structure": "a measured one from the Crystallography Open Database"}, "values": {"binding_energy_shift_eV": 1.82, "initial_state_part_eV": 3.38, "screening_part_eV": -1.56, "counted_from": "the valence band's top", "reference_counted_from": "the valence band's top"}, "ground_state": {"method": "r²SCAN", "program": "our DFT code", "energy_above_hull_meV_per_atom": 0, "magnetic_order": "none"}, "notes_on_the_results": {"notes": ["Only the shift is given, since we have no measured line of the reference to set a scale.", "The remaining notes are on the crystal's structure and ground state.", "The ground state's band edges weren't searched for again with spin–orbit coupling, so its gap with that may be too wide."]}, "run_times": {"this_property": ["Our DFT code, r²SCAN DFPT permittivity and Born charges with their ground state (32 atoms, 32 k-points, further k-points of its own for the field's response): 1.9 min on 16 vCPUs (AMD EPYC).", "pydefect, image-charge correction, 2 runs: 2 s each on 4 vCPUs (AMD EPYC).", "Our DFT code, r²SCAN DFPT permittivity and Born charges with their ground state (2 atoms, 8×8×8 k-mesh, further k-points of its own for the field's response): 19 s on 4 vCPUs (Intel Xeon).", "Its runs, timed or not, include those on its reference."]}}